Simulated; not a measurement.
{"formula": "C10H12O14Y2", "space_group": "P-1", "property": "infrared spectrum", "method": {"name": "r²SCAN+rVV10, from the harmonic vibrations at Γ and the Born charges, with the response to a field in r²SCAN", "program": "dft", "known_error": "In our tests of r²SCAN on 200 measured infrared and Raman lines of 41 crystals, half of the frequencies were within 1.6% and nine in ten within 7%, soft ones worst, but no intensity was compared with a measurement."}, "notes": ["By symmetry, the optical modes are 57Ag, seen in Raman spectra alone; and 54Au, seen in infrared spectra alone.", "Only a few kinds of bond are examined in naming a mode's motion, so it may also stretch others.", "The lines are at their harmonic, transverse frequencies. Stability away from Γ wasn't calculated. Intensities are areas, averaged over directions and for a mole of the formula as it's written. A relative one has the largest as 100, and is null where symmetry forbids the line. Only the main shares of the kinetic energy are given.", "Harmonic stretches of bonds to H lie several per cent above the real ones.", "The remaining notes are on the crystal's structure and ground state.", "The gap in r²SCAN+rVV10 is typically 20 to 30% too narrow, by our tests."], "caution": "Some of these results are doubtful; see the notes after them.", "structure": {"cell": {"a": 6.579, "b": 7.424, "c": 7.952, "alpha": 100.81, "beta": 102.55, "gamma": 100.72}, "sites": [["Y", "2i", 0.0375, 0.1162, 0.2988], ["H", "2i", 0.2061, 0.4861, 0.0632], ["H", "2i", 0.3686, 0.147, 0.0945], ["H", "2i", 0.3563, 0.6356, 0.9636], ["H", "2i", 0.4235, 0.6942, 0.3668], ["H", "2i", 0.4455, 0.4473, 0.7462], ["H", "2i", 0.5154, 0.2186, 0.291], ["C", "2i", 0.1215, 0.5371, 0.5162], ["C", "2i", 0.1485, 0.759, 0.0946], ["C", "2i", 0.2999, 0.6301, 0.0822], ["C", "2i", 0.3394, 0.1603, 0.7321], ["C", "2i", 0.4823, 0.6734, 0.2484], ["O", "2i", 0.0516, 0.7956, 0.9539], ["O", "2i", 0.12, 0.8227, 0.2433], ["O", "2i", 0.2014, 0.7018, 0.6127], ["O", "2i", 0.2029, 0.0919, 0.5814], ["O", "2i", 0.2191, 0.4288, 0.446], ["O", "2i", 0.3143, 0.0873, 0.859], ["O", "2i", 0.3664, 0.1773, 0.2192]], "relaxed_in": "r²SCAN+rVV10", "starting_structure": "a measured one from the Crystallography Open Database"}, "values": {"infrared_active_lines": 54, "strongest_line_cm-1": 3480, "its_intensity_km_per_mol": 3258, "total_intensity_km_per_mol": 21478, "highest_polar_longitudinal_frequency_cm-1": 3505, "lines": [{"frequency_cm-1": 64, "symmetry": "Ag", "relative_intensity": null, "raman_active": true, "kinetic_energy": "O 46%, Y 25%, C 24%"}, {"frequency_cm-1": 64, "symmetry": "Au", "relative_intensity": 2, "raman_active": false, "kinetic_energy": "O 73%, C 19%", "motion": "turns C₄H₄O₄ groups"}, {"frequency_cm-1": 78, "symmetry": "Ag", "relative_intensity": null, "raman_active": true, "kinetic_energy": "O 62%, C 23%"}, {"frequency_cm-1": 82, "symmetry": "Au", "relative_intensity": 0, "raman_active": false, "kinetic_energy": "O 65%, C 25%"}, {"frequency_cm-1": 90, "symmetry": "Ag", "relative_intensity": null, "raman_active": true, "kinetic_energy": "O 75%"}, {"frequency_cm-1": 108, "symmetry": "Ag", "relative_intensity": null, "raman_active": true, "kinetic_energy": "O 71%"}, {"frequency_cm-1": 126, "symmetry": "Au", "relative_intensity": 2, "raman_active": false, "kinetic_energy": "O 55%, C 26%"}, {"frequency_cm-1": 127, "symmetry": "Ag", "relative_intensity": null, "raman_active": true, "kinetic_energy": "O 79%"}, {"frequency_cm-1": 131, "symmetry": "Ag", "relative_intensity": null, "raman_active": true, "kinetic_energy": "Y 39%, O 30%, C 23%"}, {"frequency_cm-1": 142, "symmetry": "Au", "relative_intensity": 0, "raman_active": false, "kinetic_energy": "O 75%, C 18%"}, {"frequency_cm-1": 156, "symmetry": "Ag", "relative_intensity": null, "raman_active": true, "kinetic_energy": "O 50%, C 29%"}, {"frequency_cm-1": 160, "symmetry": "Au", "relative_intensity": 0, "raman_active": false, "kinetic_energy": "O 68%, C 28%", "motion": "shifts C₂O₄ groups"}, {"frequency_cm-1": 164, "symmetry": "Ag", "relative_intensity": null, "raman_active": true, "kinetic_energy": "O 64%, Y 29%"}, {"frequency_cm-1": 170, "symmetry": "Au", "relative_intensity": 1, "raman_active": false, "kinetic_energy": "O 69%, C 18%", "motion": "bends C₄H₄O₄ groups"}, {"frequency_cm-1": 172, "symmetry": "Au", "relative_intensity": 4, "raman_active": false, "kinetic_energy": "O 62%, Y 21%"}, {"frequency_cm-1": 182, "symmetry": "Au", "relative_intensity": 0, "raman_active": false, "kinetic_energy": "O 75%"}, {"frequency_cm-1": 182, "symmetry": "Ag", "relative_intensity": null, "raman_active": true, "kinetic_energy": "O 75%", "motion": "bends C₄H₄O₄ groups"}, {"frequency_cm-1": 190, "symmetry": "Ag", "relative_intensity": null, "raman_active": true, "kinetic_energy": "O 70%, Y 21%"}, {"frequency_cm-1": 196, "symmetry": "Ag", "relative_intensity": null, "raman_active": true, "kinetic_energy": "O 65%, C 17%"}, {"frequency_cm-1": 199, "symmetry": "Au", "relative_intensity": 4, "raman_active": false, "kinetic_energy": "O 67%"}, {"frequency_cm-1": 207, "symmetry": "Ag", "relative_intensity": null, "raman_active": true, "kinetic_energy": "O 62%, Y 17%"}, {"frequency_cm-1": 210, "symmetry": "Au", "relative_intensity": 0, "raman_active": false, "kinetic_energy": "O 77%, C 17%"}, {"frequency_cm-1": 212, "symmetry": "Au", "relative_intensity": 5, "raman_active": false, "kinetic_energy": "O 48%, Y 29%, C 18%"}, {"frequency_cm-1": 214, "symmetry": "Ag", "relative_intensity": null, "raman_active": true, "kinetic_energy": "O 47%, C 35%, H 16%"}, {"frequency_cm-1": 221, "symmetry": "Au", "relative_intensity": 2, "raman_active": false, "kinetic_energy": "O 82%"}, {"frequency_cm-1": 225, "symmetry": "Ag", "relative_intensity": null, "raman_active": true, "kinetic_energy": "O 75%"}, {"frequency_cm-1": 237, "symmetry": "Ag", "relative_intensity": null, "raman_active": true, "kinetic_energy": "O 70%"}, {"frequency_cm-1": 246, "symmetry": "Au", "relative_intensity": 4, "raman_active": false, "kinetic_energy": "O 52%, Y 31%"}, {"frequency_cm-1": 254, "symmetry": "Ag", "relative_intensity": null, "raman_active": true, "kinetic_energy": "O 42%, Y 36%, C 20%"}, {"frequency_cm-1": 258, "symmetry": "Au", "relative_intensity": 13, "raman_active": false, "kinetic_energy": "O 41%, Y 31%, C 22%"}, {"frequency_cm-1": 279, "symmetry": "Au", "relative_intensity": 6, "raman_active": false, "kinetic_energy": "O 59%, C 22%"}, {"frequency_cm-1": 280, "symmetry": "Ag", "relative_intensity": null, "raman_active": true, "kinetic_energy": "O 76%", "motion": "turns C₂O₄ groups"}, {"frequency_cm-1": 306, "symmetry": "Au", "relative_intensity": 7, "raman_active": false, "kinetic_energy": "O 52%, H 19%, C 18%", "motion": "bends C₄H₄O₄ groups"}, {"frequency_cm-1": 311, "symmetry": "Ag", "relative_intensity": null, "raman_active": true, "kinetic_energy": "O 51%, C 20%, H 20%", "motion": "bends C₄H₄O₄ groups"}, {"frequency_cm-1": 331, "symmetry": "Ag", "relative_intensity": null, "raman_active": true, "kinetic_energy": "O 57%, C 25%, H 17%", "motion": "bends C₄H₄O₄ groups"}, {"frequency_cm-1": 332, "symmetry": "Au", "relative_intensity": 2, "raman_active": false, "kinetic_energy": "O 57%, C 21%, H 16%", "motion": "bends C₄H₄O₄ groups"}, {"frequency_cm-1": 346, "symmetry": "Au", "relative_intensity": 6, "raman_active": false, "kinetic_energy": "O 71%", "motion": "stretches Y–O"}, {"frequency_cm-1": 352, "symmetry": "Ag", "relative_intensity": null, "raman_active": true, "kinetic_energy": "O 73%", "motion": "shifts H₂O groups"}, {"frequency_cm-1": 412, "symmetry": "Au", "relative_intensity": 1, "raman_active": false, "kinetic_energy": "O 93%", "motion": "bends C₂O₄ groups"}, {"frequency_cm-1": 447, "symmetry": "Au", "relative_intensity": 2, "raman_active": false, "kinetic_energy": "O 68%, C 20%", "motion": "bends C₄H₄O₄ groups"}, {"frequency_cm-1": 458, "symmetry": "Ag", "relative_intensity": null, "raman_active": true, "kinetic_energy": "O 68%, C 18%", "motion": "bends C₄H₄O₄ groups"}, {"frequency_cm-1": 479, "symmetry": "Au", "relative_intensity": 3, "raman_active": false, "kinetic_energy": "C 67%, O 31%", "motion": "bends C₂O₄ groups"}, {"frequency_cm-1": 516, "symmetry": "Ag", "relative_intensity": null, "raman_active": true, "kinetic_energy": "O 87%", "motion": "bends C₂O₄ groups"}, {"frequency_cm-1": 533, "symmetry": "Ag", "relative_intensity": null, "raman_active": true, "kinetic_energy": "C 45%, H 33%, O 22%", "motion": "bends C₄H₄O₄ groups"}, {"frequency_cm-1": 536, "symmetry": "Au", "relative_intensity": 3, "raman_active": false, "kinetic_energy": "C 45%, H 35%, O 21%", "motion": "bends C₄H₄O₄ groups"}, {"frequency_cm-1": 559, "symmetry": "Au", "relative_intensity": 8, "raman_active": false, "kinetic_energy": "C 40%, O 38%, H 21%", "motion": "bends C₄H₄O₄ groups"}, {"frequency_cm-1": 564, "symmetry": "Ag", "relative_intensity": null, "raman_active": true, "kinetic_energy": "C 39%, O 37%, H 24%", "motion": "bends C₄H₄O₄ groups"}, {"frequency_cm-1": 602, "symmetry": "Au", "relative_intensity": 10, "raman_active": false, "kinetic_energy": "H 41%, O 33%, C 26%", "motion": "bends C₄H₄O₄ groups"}, {"frequency_cm-1": 603, "symmetry": "Ag", "relative_intensity": null, "raman_active": true, "kinetic_energy": "O 69%, C 23%", "motion": "bends C₂O₄ groups"}, {"frequency_cm-1": 606, "symmetry": "Ag", "relative_intensity": null, "raman_active": true, "kinetic_energy": "O 53%, C 27%, H 21%", "motion": "bends C₄H₄O₄ groups"}, {"frequency_cm-1": 610, "symmetry": "Au", "relative_intensity": 7, "raman_active": false, "kinetic_energy": "H 78%", "motion": "turns H₂O groups"}, {"frequency_cm-1": 631, "symmetry": "Ag", "relative_intensity": null, "raman_active": true, "kinetic_energy": "H 85%", "motion": "turns H₂O groups"}, {"frequency_cm-1": 658, "symmetry": "Au", "relative_intensity": 19, "raman_active": false, "kinetic_energy": "H 86%", "motion": "turns H₂O groups"}, {"frequency_cm-1": 663, "symmetry": "Ag", "relative_intensity": null, "raman_active": true, "kinetic_energy": "H 65%, O 20%", "motion": "turns H₂O groups"}, {"frequency_cm-1": 674, "symmetry": "Au", "relative_intensity": 6, "raman_active": false, "kinetic_energy": "O 42%, C 37%, H 21%", "motion": "bends C₄H₄O₄ groups"}, {"frequency_cm-1": 686, "symmetry": "Ag", "relative_intensity": null, "raman_active": true, "kinetic_energy": "H 44%, O 28%, C 28%", "motion": "bends C₄H₄O₄ groups"}, {"frequency_cm-1": 721, "symmetry": "Ag", "relative_intensity": null, "raman_active": true, "kinetic_energy": "C 54%, O 34%", "motion": "bends C₄H₄O₄ groups"}, {"frequency_cm-1": 728, "symmetry": "Au", "relative_intensity": 0, "raman_active": false, "kinetic_energy": "C 46%, O 30%, H 24%", "motion": "bends C₄H₄O₄ groups"}, {"frequency_cm-1": 744, "symmetry": "Ag", "relative_intensity": null, "raman_active": true, "kinetic_energy": "H 94%", "motion": "turns H₂O groups"}, {"frequency_cm-1": 746, "symmetry": "Au", "relative_intensity": 3, "raman_active": false, "kinetic_energy": "H 78%", "motion": "turns H₂O groups"}, {"frequency_cm-1": 806, "symmetry": "Au", "relative_intensity": 5, "raman_active": false, "kinetic_energy": "O 68%, C 24%", "motion": "bends C₂O₄ groups"}, {"frequency_cm-1": 856, "symmetry": "Ag", "relative_intensity": null, "raman_active": true, "kinetic_energy": "C 88%", "motion": "bends C₂O₄ groups"}, {"frequency_cm-1": 898, "symmetry": "Au", "relative_intensity": 4, "raman_active": false, "kinetic_energy": "C 46%, O 35%, H 19%", "motion": "bends C₄H₄O₄ groups"}, {"frequency_cm-1": 900, "symmetry": "Ag", "relative_intensity": null, "raman_active": true, "kinetic_energy": "C 46%, O 37%, H 18%", "motion": "bends C₄H₄O₄ groups"}, {"frequency_cm-1": 918, "symmetry": "Ag", "relative_intensity": null, "raman_active": true, "kinetic_energy": "O 46%, C 40%"}, {"frequency_cm-1": 924, "symmetry": "Au", "relative_intensity": 4, "raman_active": false, "kinetic_energy": "C 44%, O 38%, H 18%", "motion": "bends C₄H₄O₄ groups"}, {"frequency_cm-1": 925, "symmetry": "Ag", "relative_intensity": null, "raman_active": true, "kinetic_energy": "O 62%, C 31%", "motion": "stretches C–C"}, {"frequency_cm-1": 980, "symmetry": "Au", "relative_intensity": 0, "raman_active": false, "kinetic_energy": "C 54%, O 26%, H 20%", "motion": "bends C₄H₄O₄ groups"}, {"frequency_cm-1": 982, "symmetry": "Ag", "relative_intensity": null, "raman_active": true, "kinetic_energy": "C 54%, O 27%, H 19%", "motion": "bends C₄H₄O₄ groups"}, {"frequency_cm-1": 1005, "symmetry": "Au", "relative_intensity": 0, "raman_active": false, "kinetic_energy": "C 45%, H 30%, O 26%", "motion": "bends C₄H₄O₄ groups"}, {"frequency_cm-1": 1005, "symmetry": "Ag", "relative_intensity": null, "raman_active": true, "kinetic_energy": "C 45%, H 31%, O 25%", "motion": "bends C₄H₄O₄ groups"}, {"frequency_cm-1": 1084, "symmetry": "Au", "relative_intensity": 0, "raman_active": false, "kinetic_energy": "C 58%, H 37%"}, {"frequency_cm-1": 1087, "symmetry": "Ag", "relative_intensity": null, "raman_active": true, "kinetic_energy": "C 59%, H 36%"}, {"frequency_cm-1": 1194, "symmetry": "Au", "relative_intensity": 6, "raman_active": false, "kinetic_energy": "H 85%", "motion": "bends C₄H₄O₄ groups"}, {"frequency_cm-1": 1203, "symmetry": "Ag", "relative_intensity": null, "raman_active": true, "kinetic_energy": "H 84%", "motion": "bends C₄H₄O₄ groups"}, {"frequency_cm-1": 1233, "symmetry": "Au", "relative_intensity": 0, "raman_active": false, "kinetic_energy": "H 71%, C 28%", "motion": "bends C₄H₄O₄ groups"}, {"frequency_cm-1": 1239, "symmetry": "Ag", "relative_intensity": null, "raman_active": true, "kinetic_energy": "H 73%, C 25%", "motion": "bends C₄H₄O₄ groups"}, {"frequency_cm-1": 1313, "symmetry": "Au", "relative_intensity": 10, "raman_active": false, "kinetic_energy": "H 59%, C 30%", "motion": "bends C₄H₄O₄ groups"}, {"frequency_cm-1": 1317, "symmetry": "Ag", "relative_intensity": null, "raman_active": true, "kinetic_energy": "H 61%, C 29%", "motion": "bends C₄H₄O₄ groups"}, {"frequency_cm-1": 1346, "symmetry": "Au", "relative_intensity": 18, "raman_active": false, "kinetic_energy": "O 52%, C 44%", "motion": "stretches C–O symmetrically"}, {"frequency_cm-1": 1351, "symmetry": "Au", "relative_intensity": 1, "raman_active": false, "kinetic_energy": "H 53%, C 34%", "motion": "bends C₄H₄O₄ groups"}, {"frequency_cm-1": 1353, "symmetry": "Ag", "relative_intensity": null, "raman_active": true, "kinetic_energy": "H 57%, C 33%", "motion": "bends C₄H₄O₄ groups"}, {"frequency_cm-1": 1384, "symmetry": "Au", "relative_intensity": 9, "raman_active": false, "kinetic_energy": "H 87%", "motion": "bends C₄H₄O₄ groups"}, {"frequency_cm-1": 1391, "symmetry": "Ag", "relative_intensity": null, "raman_active": true, "kinetic_energy": "H 89%", "motion": "bends C₄H₄O₄ groups"}, {"frequency_cm-1": 1428, "symmetry": "Ag", "relative_intensity": null, "raman_active": true, "kinetic_energy": "H 88%", "motion": "bends C₄H₄O₄ groups"}, {"frequency_cm-1": 1436, "symmetry": "Au", "relative_intensity": 3, "raman_active": false, "kinetic_energy": "H 93%", "motion": "bends C₄H₄O₄ groups"}, {"frequency_cm-1": 1452, "symmetry": "Ag", "relative_intensity": null, "raman_active": true, "kinetic_energy": "C 61%, O 30%", "motion": "stretches C–O symmetrically"}, {"frequency_cm-1": 1456, "symmetry": "Au", "relative_intensity": 46, "raman_active": false, "kinetic_energy": "C 61%, O 30%", "motion": "stretches C–O symmetrically"}, {"frequency_cm-1": 1470, "symmetry": "Au", "relative_intensity": 28, "raman_active": false, "kinetic_energy": "C 68%, O 23%", "motion": "stretches C–O"}, {"frequency_cm-1": 1470, "symmetry": "Ag", "relative_intensity": null, "raman_active": true, "kinetic_energy": "C 65%, O 34%", "motion": "stretches C–O symmetrically"}, {"frequency_cm-1": 1488, "symmetry": "Ag", "relative_intensity": null, "raman_active": true, "kinetic_energy": "C 65%, O 26%", "motion": "stretches C–O"}, {"frequency_cm-1": 1542, "symmetry": "Au", "relative_intensity": 68, "raman_active": false, "kinetic_energy": "C 67%, O 27%", "motion": "stretches C–O antisymmetrically"}, {"frequency_cm-1": 1553, "symmetry": "Ag", "relative_intensity": null, "raman_active": true, "kinetic_energy": "C 69%, O 26%", "motion": "stretches C–O antisymmetrically"}, {"frequency_cm-1": 1584, "symmetry": "Au", "relative_intensity": 77, "raman_active": false, "kinetic_energy": "C 70%, O 27%", "motion": "stretches C–O antisymmetrically"}, {"frequency_cm-1": 1597, "symmetry": "Ag", "relative_intensity": null, "raman_active": true, "kinetic_energy": "C 68%, O 26%", "motion": "stretches C–O antisymmetrically"}, {"frequency_cm-1": 1640, "symmetry": "Ag", "relative_intensity": null, "raman_active": true, "kinetic_energy": "C 48%, H 33%, O 18%", "motion": "stretches C–O antisymmetrically"}, {"frequency_cm-1": 1652, "symmetry": "Au", "relative_intensity": 20, "raman_active": false, "kinetic_energy": "H 68%, C 18%", "motion": "bends H₂O groups"}, {"frequency_cm-1": 1669, "symmetry": "Ag", "relative_intensity": null, "raman_active": true, "kinetic_energy": "H 60%, C 27%", "motion": "bends H₂O groups"}, {"frequency_cm-1": 1684, "symmetry": "Au", "relative_intensity": 48, "raman_active": false, "kinetic_energy": "C 52%, O 25%, H 24%", "motion": "stretches C–O antisymmetrically"}, {"frequency_cm-1": 3038, "symmetry": "Ag", "relative_intensity": null, "raman_active": true, "kinetic_energy": "H 94%", "motion": "stretches C–H"}, {"frequency_cm-1": 3040, "symmetry": "Au", "relative_intensity": 0, "raman_active": false, "kinetic_energy": "H 94%", "motion": "stretches C–H symmetrically"}, {"frequency_cm-1": 3067, "symmetry": "Au", "relative_intensity": 1, "raman_active": false, "kinetic_energy": "H 94%", "motion": "stretches C–H"}, {"frequency_cm-1": 3068, "symmetry": "Ag", "relative_intensity": null, "raman_active": true, "kinetic_energy": "H 94%", "motion": "stretches C–H"}, {"frequency_cm-1": 3100, "symmetry": "Ag", "relative_intensity": null, "raman_active": true, "kinetic_energy": "H 91%", "motion": "stretches C–H antisymmetrically"}, {"frequency_cm-1": 3100, "symmetry": "Au", "relative_intensity": 1, "raman_active": false, "kinetic_energy": "H 91%", "motion": "stretches C–H antisymmetrically"}, {"frequency_cm-1": 3122, "symmetry": "Au", "relative_intensity": 0, "raman_active": false, "kinetic_energy": "H 92%", "motion": "stretches C–H"}, {"frequency_cm-1": 3123, "symmetry": "Ag", "relative_intensity": null, "raman_active": true, "kinetic_energy": "H 92%", "motion": "stretches C–H antisymmetrically"}, {"frequency_cm-1": 3421, "symmetry": "Au", "relative_intensity": 83, "raman_active": false, "kinetic_energy": "H 95%", "motion": "stretches O–H"}, {"frequency_cm-1": 3423, "symmetry": "Ag", "relative_intensity": null, "raman_active": true, "kinetic_energy": "H 96%", "motion": "stretches O–H"}, {"frequency_cm-1": 3477, "symmetry": "Ag", "relative_intensity": null, "raman_active": true, "kinetic_energy": "H 93%", "motion": "stretches O–H antisymmetrically"}, {"frequency_cm-1": 3480, "symmetry": "Au", "relative_intensity": 100, "raman_active": false, "kinetic_energy": "H 93%", "motion": "stretches O–H"}]}, "ground_state": {"method": "r²SCAN+rVV10", "program": "dft", "energy_above_hull_meV_per_atom": 83, "magnetic_order": "none"}, "notes_on_the_results": {"notes": ["The second strongest line, at 3421 cm⁻¹, is 83% as strong as the strongest, so a small error could make them change places.", "The Born charges, as means over directions and each element's atoms, are 3.92 for Y, 0.26 for H, 0.96 for C and −1.47 for O. A line's dipole needn't follow from the mean Born charges, since their principal values run from −0.10 to 1.29 for H, from −0.47 to 3.05 for C and from −3.20 to −0.59 for O."]}, "run_times": {"this_property": ["r²SCAN+rVV10 finite-difference Γ-point phonons with their ground state (38 atoms, 36 k-points): 10 min on 16 vCPUs (Intel Xeon).", "r²SCAN DFPT permittivity and Born charges with their ground state (38 atoms, 36 k-points, further k-points of its own for the field's response): 15 s on 16 vCPUs (AMD EPYC).", "Together these used 2.9 vCPU-hours."]}}